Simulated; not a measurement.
{"defect": "a vacancy of O", "place": "3.3 Å into the amorphous SiO₂ from interface 2, amorphous La₂O₃ over amorphous SiO₂", "stack": "amorphous La₂O₃ on amorphous SiO₂", "series": ["the O vacancy in a stack of amorphous La₂O₃ on amorphous SiO₂, by its depth at interface 2, amorphous La₂O₃ over amorphous SiO₂"], "model": "The clean cell has 195 atoms and is 11.0 × 11.0 Å in the plane. It repeats 13 Å of amorphous La₂O₃ and 13 Å of amorphous SiO₂, with no vacuum. The periodic stack has 13 Å of amorphous La₂O₃ and 13 Å of amorphous SiO₂, with two abrupt interfaces and no hydrogen. Both glasses were melted and quenched together, with walls to keep their cations from mixing, on the learned potential NEP89, and then annealed on the learned potential PET-MAD, while a restraint kept the layers from polarising along the normal. This one was chosen from 8 that r²SCAN relaxed, by their energies, gaps, built-in fields and odd coordinations. r²SCAN aged it by keeping whichever of 280 local disturbances lowered it, and relaxed its atoms and its period at a fixed area. It is one model of many possible local structures.", "method": "Plane-wave PAW DFT in our DFT code, with waves that fade out about a cutoff of 510 eV and end at 561, the one k-point (¼, ¼, ¼) and 0.01 eV of Gaussian smearing. The meta-GGA r²SCAN and the screened hybrid HSE06 each relaxed all the atoms, at a fixed lattice. The learned potential PET-MAD, which knows no charge, relaxed 48 starts near this site and proposed 14 forms. Rough neutral single points, and then the relaxed states' orbitals, suggested which charges could be stable with the Fermi level between about -1.6 and 5.3 eV on HSE06's scale below. No charge past ±4 was tried, nor past ±2 in a cell that differs from the clean one only by an O atom or an added H. r²SCAN relaxed the likeliest forms, and some that were built by rule, with the charge +2, +1, 0, −1 or −2. In each charge that it held, it also relaxed any new form among the lowest two that another learned potential found from those forms and 32 or more distortions. That search had two rounds, whose starts and forms are counted together, repeats included. The second had more and other distortions, and handed up to twice as many forms to r²SCAN. HSE06 relaxed the lowest of them and further starts, with the charge +2, +1 or 0. Each charge's lowest state was then solved again, in every functional, with a free spin and a search for lower electronic states. A charge counts only if it stays at the defect. Its periodic images are removed by this study's own solution of Komsa and Pasquarello's model, with a Gaussian charge and a fitted dipole between layers of calculated permittivity, lined up at the far atoms. As a check, HSE06 relaxed each state again in a cell of twice the area, without that search. A layer's band edges are calculated apart, in the same functional on a k-mesh, and lined up by the potential at its inner atoms. They are the bulk material's, and lack a thin layer's confinement, though a monolayer's are those of the lone sheet. A crystal's have r²SCAN's shift from spin–orbit coupling, which nothing else has, and a glass's lie in the tails of its bands. No energy has vibrations or temperature.", "known_errors": "Against 10 measured levels of dangling bonds at Si and SiC under SiO₂, HSE06 was 0.58 eV off on average (28% of the gap). That failed our check, as it did no better between like cases than predicting no change. On Si its +1/0 levels were on average 0.31 eV too low (28%), and its 0/−1 levels 0.13 eV too high (12%). On SiC those of a C adatom over a second-layer C, which may not be the measured centre, were 2.01 eV too high (62%). Against 46 measured levels of main-group defects in bulk crystals, placed in the middle of such stacks' channels, HSE06 gave a value for 43, and was 0.13 eV off on average (7% of the gap). That missed our marks, but beat predicting no change between like cases. Against 24 measured levels of transition metals placed likewise, HSE06 was 0.18 eV off on average (13% of the gap). That passed our check. Against 9 measured levels in insulators, which are less surely assigned, HSE06 gave a value for 7, and was 0.54 eV off on average (8% of the insulator's calculated gap), mostly too low. That missed our marks, but beat predicting no change between like cases. Against 36 measured valence offsets at insulators, HSE06 was 0.73 eV off on average (36% of their size), mostly too low. That missed our marks, but beat predicting no change between like cases. HSE06's isotropic hyperfine couplings were a median of 22% from 9 measured ones. That missed our marks, but beat predicting no change between like cases. A 4×4 k-mesh moved r²SCAN's formation energies of seven defects by up to 0.03 eV (about 1%) in a stack on Si that is 12 Å wide, and a Si vacancy's by 0.18 eV (about 5%) in one of 11 Å. The search for forms had one round unless the method says two, and it can miss a lower one, above all in a glass. After one round, a harder search put some charge over 0.1 eV lower in r²SCAN in 18 of 70 random defects, by 0.55 eV on average (19% of those formation energies) and up to 1.3. After two, a third round did so in 8 of 50 others, by 0.47 eV on average (23% of those formation energies) and up to 1.0. A state with fewer than two unpaired electrons had our DFT code's light search for lower electronic states, and its standard one lowered none of 180 such states. In 139 defects, VASP's r²SCAN levels on the same structures differed by 0.02 eV on average (0.8% of the first layer's HSE06 gap).", "notes": ["In r²SCAN charge +2 lies 4.51 eV lower, by its relaxation alone, once the defect has moved to a site nearby, which isn't counted here.", "The defect may have further levels in its own layer's wider gap, since a charge whose orbital lies in the bands of amorphous La₂O₃ can't be kept on it here."], "conventions": "Edges, levels and orbitals count from each functional's own valence edge of amorphous La₂O₃, where that layer comes nearest to the defect. A formation energy has the Fermi level there, and exchanges atoms with O₂ molecules. Atoms keep their numbers in the clean stack. The near atoms' places count from the defect's centre, with z across the layers. Each is at its periodic image nearest that, so a bond may cross the cell's edge. An IAO charge is an atom's charge in our DFT code's intrinsic atomic orbitals. A distortion includes any shift of whole layers against each other, which so small a cell can exaggerate.", "the_site_in_the_clean_stack_in_HSE06": {"atoms": [{"atom": "O68", "bonds_angstrom": ["Si 1.594", "Si 1.604"], "bond_angles_degrees": [152.4], "iao_charge": -0.92}], "distances_between_its_neighbours_angstrom": [3.11]}, "band_edges_eV": {"HSE06": {"amorphous La₂O₃": {"valence": 0.0, "conduction": 4.72}, "amorphous SiO₂": {"valence": -2.2, "conduction": 5.28}}, "HISS": {"amorphous La₂O₃": {"valence": 0.0, "conduction": 5.35}, "amorphous SiO₂": {"valence": -2.49, "conduction": 6.05}}, "TASK": {"amorphous La₂O₃": {"valence": 0.0, "conduction": 4.85}, "amorphous SiO₂": {"valence": -2.26, "conduction": 6.24}}, "r²SCAN": {"amorphous La₂O₃": {"valence": 0.0, "conduction": 3.73}, "amorphous SiO₂": {"valence": -2.04, "conduction": 4.32}}}, "lowest held charges as the Fermi level rises through the gap of amorphous La₂O₃": {"HSE06": ["+2", "0"], "HISS": ["+2", "0"], "TASK": ["+2", "0"], "r²SCAN": ["+2", "0"]}, "charge_transition_levels": [{"charges": "+2/+1", "eV": {"HSE06": 1.63, "HISS": 2.08, "TASK": 1.11, "r²SCAN": 0.83}, "against amorphous La₂O₃": {"in the gap": ["HSE06", "HISS", "TASK", "r²SCAN"]}, "in_HSE06": {"both_charges_can_be_the_lowest": false, "mass_weighted_distortion_angstrom_root_u": 3.7, "note": "The two charges differ in their bonds, so the distortion and any relaxation energy include that rebonding, which may have a barrier.", "from the edges of amorphous La₂O₃, eV": {"over_valence": 1.63, "under_conduction": 3.09}, "from the edges of amorphous SiO₂, eV": {"over_valence": 3.83, "under_conduction": 3.65}, "at the fixed atoms of charge +2": {"vertical_level_eV": 3.93, "relaxation_energy_eV": 2.3}, "eV in a cell of twice the area": 1.58}}, {"charges": "+2/0", "eV": {"HSE06": 1.13, "HISS": 1.58, "TASK": 0.56, "r²SCAN": 0.43}, "against amorphous La₂O₃": {"in the gap": ["HSE06", "HISS", "TASK", "r²SCAN"]}, "in_HSE06": {"both_charges_can_be_the_lowest": true, "mass_weighted_distortion_angstrom_root_u": 15.7, "note": "The two charges differ in their bonds, so the distortion and any relaxation energy include that rebonding, which may have a barrier.", "from the edges of amorphous La₂O₃, eV": {"over_valence": 1.13, "under_conduction": 3.6}, "from the edges of amorphous SiO₂, eV": {"over_valence": 3.32, "under_conduction": 4.15}, "eV in a cell of twice the area": 1.1}}, {"charges": "+1/0", "eV": {"HSE06": 0.63, "HISS": 1.08, "TASK": 0.01, "r²SCAN": 0.02}, "against amorphous La₂O₃": {"in the gap": ["HSE06", "HISS", "TASK", "r²SCAN"]}, "in_HSE06": {"both_charges_can_be_the_lowest": false, "mass_weighted_distortion_angstrom_root_u": 14.8, "note": "The two charges differ in their bonds, so the distortion and any relaxation energy include that rebonding, which may have a barrier.", "from the edges of amorphous La₂O₃, eV": {"over_valence": 0.63, "under_conduction": 4.1}, "from the edges of amorphous SiO₂, eV": {"over_valence": 2.82, "under_conduction": 4.65}, "eV in a cell of twice the area": 0.62}}], "U = E(q+1) + E(q−1) − 2E(q), in eV, by q": {"+1": {"HSE06": -1.0, "HISS": -0.99, "TASK": -1.1, "r²SCAN": -0.81}}, "charge_states": [{"charge": "+2", "formation_energy_eV": {"HSE06": 2.77, "HISS": 2.25, "r²SCAN": 4.36}, "in_HSE06": {"net_spin_moment_mu_B": 0, "atoms": [{"atom": "Si104", "bonds_angstrom": {"O138": 1.595, "O191": 1.598, "O59": 1.602, "O194": 1.665}, "bond_angles_degrees": [105.9, 108.1, 108.7, 109.4, 112.3, 112.4], "iao_charge": 1.78, "iao_charge_in_the_clean_stack": 1.82}, {"atom": "Si95", "bonds_angstrom": {"O129": 1.551, "O65": 1.554, "O192": 1.566}, "bond_angles_degrees": [117.6, 118.0, 124.4], "iao_charge": 1.95, "iao_charge_in_the_clean_stack": 1.86}, {"atom": "La16", "bonds_angstrom": {"O76": 2.298, "O195": 2.329, "O55": 2.451, "O47": 2.461, "O137": 2.476}, "iao_charge": 1.12, "iao_charge_in_the_clean_stack": 1.1}, {"atom": "O87", "bonds_angstrom": {"La32": 2.289, "La35": 2.29, "La10": 2.331}, "bond_angles_degrees": [108.3, 117.3, 128.4], "iao_charge": -0.68, "iao_charge_in_the_clean_stack": -0.69}, {"atom": "La21", "bonds_angstrom": {"O86": 2.1, "O75": 2.357, "O170": 2.522, "O83": 2.522, "O50": 2.931, "O159": 3.052}, "iao_charge": 1.21, "iao_charge_in_the_clean_stack": 1.21}, {"atom": "O194", "bonds_angstrom": {"Si115": 1.659, "Si104": 1.665}, "bond_angles_degrees": [118.5], "iao_charge": -0.92, "iao_charge_in_the_clean_stack": -0.9}, {"atom": "La29", "bonds_angstrom": {"O58": 2.238, "O71": 2.293, "O137": 2.346, "O75": 2.488, "O170": 2.693}, "iao_charge": 1.06, "iao_charge_in_the_clean_stack": 1.1}], "distances_across_the_defect_angstrom": {"Si104–Si95": 4.38}, "new_bonds_angstrom": {"La9–O49": 2.77, "Si104–O194": 1.67}, "broken_bonds_angstrom": {"La16–O87": 3.2, "La21–O194": 3.36, "La29–O194": 3.45}, "largest_move_of_a_host_atom_angstrom": {"within 5 Å": 1.28, "beyond": 0.7}, "localised_orbitals": [{"eV": 3.27, "spin": "both", "filling": 0.0, "share_on_the_near_atoms": 0.88, "largest_shares": {"Si95": 0.43, "O192": 0.13, "O129": 0.11, "O65": 0.1}}, {"eV": 4.11, "spin": "both", "filling": 0.0, "share_on_the_near_atoms": 0.94, "largest_shares": {"Si95": 0.53, "O192": 0.12, "O129": 0.11, "O65": 0.11}}], "included_correction_for_periodic_images_eV": 0.38, "near_atoms_angstrom": {"Si95": [0.84, 0.08, -1.7], "O192": [-0.66, -0.07, -2.14], "O59": [-2.2, -0.24, 0.51], "O65": [1.66, -1.22, -1.49], "O129": [1.56, 1.44, -1.5], "Si104": [-1.61, -1.04, 1.76], "O191": [-0.51, -0.2, 2.57], "O138": [-0.91, -2.37, 1.23], "O37": [2.21, -1.7, 1.01], "O40": [-0.79, 2.36, 1.77], "O57": [2.35, 0.87, 1.92], "Si105": [2.75, -1.97, -0.47], "Si118": [-3.33, 0.81, 0.05], "Si119": [-2.06, 0.68, -2.69], "Si122": [-0.78, 1.35, 3.09], "O141": [-2.94, 1.15, -1.44], "Si112": [2.74, -0.62, 2.19], "O50": [-3.28, 2.14, 0.95], "O194": [-2.91, -1.44, 2.71], "O170": [-2.24, 1.3, 3.76], "O159": [4.46, -0.77, 2.06], "Si115": [-3.88, -2.71, 2.23], "O137": [-0.16, -1.26, 5.8], "La21": [-4.73, 1.31, 3.36], "O83": [4.82, 2.9, 2.06], "O86": [4.42, 1.08, 4.32], "La29": [-2.31, -0.32, 5.91], "La32": [4.2, -2.37, 4.74], "O76": [2.34, -3.24, 5.91], "O75": [-4.2, 1.27, 5.66], "O58": [-1.63, 0.81, 7.72], "La16": [1.45, -1.92, 7.56], "O87": [4.38, -1.06, 6.61], "O71": [-3.2, -1.89, 7.33], "La10": [4.54, 1.26, 6.75], "O195": [1.76, 0.33, 8.1], "O55": [0.34, -3.62, 8.93], "O47": [3.19, -2.11, 9.29], "La35": [5.42, -2.29, 8.25]}}, "change of HSE06's formation energy in a cell of twice the area, eV": 0.08}, {"charge": "+1", "formation_energy_eV": {"HSE06": 4.39, "HISS": 4.33, "r²SCAN": 5.2}, "in_HSE06": {"net_spin_moment_mu_B": 1, "atoms": [{"atom": "Si104", "bonds_angstrom": {"O59": 1.592, "O138": 1.595, "O191": 1.597, "O194": 1.678}, "bond_angles_degrees": [104.8, 108.0, 108.3, 110.6, 110.6, 114.3], "iao_charge": 1.78, "iao_charge_in_the_clean_stack": 1.82}, {"atom": "Si95", "bonds_angstrom": {"O129": 1.625, "O65": 1.636, "O192": 1.651}, "bond_angles_degrees": [106.2, 108.4, 114.3], "iao_charge": 1.41, "iao_charge_in_the_clean_stack": 1.86}, {"atom": "La21", "bonds_angstrom": {"O86": 2.102, "O75": 2.411, "O83": 2.499, "O170": 2.539, "O50": 2.925, "O159": 2.988, "O169": 3.094}, "iao_charge": 1.22, "iao_charge_in_the_clean_stack": 1.21}, {"atom": "O194", "bonds_angstrom": {"Si115": 1.66, "Si104": 1.678}, "bond_angles_degrees": [117.6], "iao_charge": -0.92, "iao_charge_in_the_clean_stack": -0.9}, {"atom": "La29", "bonds_angstrom": {"O58": 2.251, "O71": 2.296, "O137": 2.349, "O75": 2.471, "O170": 2.695}, "iao_charge": 1.06, "iao_charge_in_the_clean_stack": 1.1}], "distances_across_the_defect_angstrom": {"Si104–Si95": 3.92}, "new_bonds_angstrom": {"La9–O49": 2.76, "Si104–O194": 1.68}, "broken_bonds_angstrom": {"La21–O194": 3.35, "La29–O194": 3.35}, "largest_move_of_a_host_atom_angstrom": {"within 5 Å": 1.26, "beyond": 0.67}, "hirshfeld_spins": {"Si95": 0.65}, "hyperfine_couplings_MHz": [{"atom": "Si95", "isotope": "Si-29", "isotropic": -1190.3, "principal_values": [-1304.8, -1133.3, -1132.9]}, {"atom": "O129", "isotope": "O-17", "isotropic": -88.9, "principal_values": [-106.6, -80.6, -79.4]}, {"atom": "O192", "isotope": "O-17", "isotropic": -80.0, "principal_values": [-103.5, -68.9, -67.5]}, {"atom": "O65", "isotope": "O-17", "isotropic": -46.6, "principal_values": [-70.8, -35.0, -34.1]}], "localised_orbitals": [{"eV": 0.8, "spin": "up", "filling": 1.0, "share_on_the_near_atoms": 0.97, "largest_shares": {"Si95": 0.59, "O192": 0.1, "O65": 0.09}}, {"eV": 4.19, "spin": "down", "filling": 0.0, "share_on_the_near_atoms": 0.81, "largest_shares": {"Si95": 0.47, "O192": 0.08}}], "included_correction_for_periodic_images_eV": 0.01, "near_atoms_angstrom": {"Si95": [0.66, 0.11, -1.21], "O192": [-0.64, -0.08, -2.21], "O59": [-2.24, -0.29, 0.55], "O65": [1.68, -1.16, -1.45], "O129": [1.54, 1.45, -1.5], "Si104": [-1.58, -1.04, 1.79], "O191": [-0.52, -0.17, 2.6], "O138": [-0.86, -2.38, 1.31], "O37": [2.25, -1.72, 1.05], "O40": [-0.77, 2.41, 1.79], "O57": [2.39, 0.87, 1.98], "Si105": [2.72, -1.92, -0.48], "Si118": [-3.33, 0.78, 0.05], "Si119": [-2.01, 0.64, -2.69], "Si122": [-0.78, 1.38, 3.09], "O141": [-2.97, 1.08, -1.46], "Si112": [2.75, -0.65, 2.22], "O50": [-3.25, 2.12, 0.94], "O194": [-2.88, -1.46, 2.77], "O170": [-2.24, 1.36, 3.78], "O169": [-4.82, 0.26, 0.4], "O159": [4.48, -0.79, 2.12], "Si115": [-3.85, -2.71, 2.27], "La21": [-4.73, 1.29, 3.32], "O137": [-0.15, -1.27, 5.8], "O83": [4.84, 2.91, 2.06], "O86": [4.44, 1.11, 4.33], "La29": [-2.3, -0.33, 5.87], "O75": [-4.2, 1.23, 5.67], "O58": [-1.63, 0.8, 7.7], "O71": [-3.2, -1.89, 7.3]}}, "change of HSE06's formation energy in a cell of twice the area, eV": 0.03, "higher_forms_without_the_electronic_search": {"r²SCAN": [{"eV_higher": 1.09, "net_spin_moment_mu_B": 1}]}}, {"charge": "0", "formation_energy_eV": {"HSE06": 5.02, "HISS": 5.41, "r²SCAN": 5.22}, "in_HSE06": {"net_spin_moment_mu_B": 0, "atoms": [{"atom": "Si104", "bonds_angstrom": {"O138": 1.611, "O191": 1.624, "O59": 1.648, "Si95": 2.378}, "bond_angles_degrees": [104.9, 106.3, 106.5, 107.1, 109.1, 122.0], "iao_charge": 1.36, "iao_charge_in_the_clean_stack": 1.82}, {"atom": "Si95", "bonds_angstrom": {"O129": 1.63, "O65": 1.635, "O192": 1.656, "Si104": 2.378}, "bond_angles_degrees": [99.9, 105.0, 109.3, 109.3, 112.1, 121.0], "iao_charge": 1.41, "iao_charge_in_the_clean_stack": 1.86}, {"atom": "La10", "bonds_angstrom": {"O87": 2.306, "O56": 2.341, "O86": 2.368, "O75": 2.479, "O178": 2.537, "O81": 2.731}, "iao_charge": 1.1, "iao_charge_in_the_clean_stack": 1.1}, {"atom": "O195", "bonds_angstrom": {"La16": 2.325, "La22": 2.366, "La3": 2.387, "La8": 3.085}, "bond_angles_degrees": [74.6, 81.5, 98.5, 107.2, 153.3, 166.4], "iao_charge": -0.72, "iao_charge_in_the_clean_stack": -0.72}, {"atom": "La16", "bonds_angstrom": {"O76": 2.273, "O195": 2.325, "O137": 2.458, "O55": 2.466, "O47": 2.473}, "iao_charge": 1.09, "iao_charge_in_the_clean_stack": 1.1}, {"atom": "O87", "bonds_angstrom": {"La35": 2.272, "La10": 2.306, "La32": 2.323}, "bond_angles_degrees": [107.8, 118.5, 127.6], "iao_charge": -0.68, "iao_charge_in_the_clean_stack": -0.69}], "distances_across_the_defect_angstrom": {"Si104–Si95": 2.38}, "new_bonds_angstrom": {"Si95–Si104": 2.38}, "broken_bonds_angstrom": {"La10–O195": 3.48, "La16–O87": 3.31}, "largest_move_of_a_host_atom_angstrom": {"within 5 Å": 0.43, "beyond": 0.34}, "included_correction_for_periodic_images_eV": 0.0, "near_atoms_angstrom": {"Si104": [-0.52, -0.64, 0.86], "Si95": [0.62, -0.02, -1.13], "O59": [-2.13, -0.3, 0.68], "O191": [-0.13, -0.02, 2.3], "O192": [-0.61, -0.18, -2.23], "O129": [1.38, 1.42, -1.26], "O138": [-0.41, -2.24, 1.0], "O65": [1.78, -1.14, -1.46], "O37": [2.36, -1.56, 1.04], "O40": [-0.66, 2.55, 1.81], "Si118": [-3.16, 0.79, 0.11], "O141": [-2.75, 1.14, -1.38], "Si119": [-1.99, 0.55, -2.67], "Si122": [-0.57, 1.39, 3.02], "O57": [2.55, 1.02, 1.98], "Si105": [2.85, -1.86, -0.47], "Si112": [2.9, -0.5, 2.21], "O137": [-0.05, -1.15, 5.74], "O86": [4.57, 1.17, 4.36], "La22": [0.55, 1.62, 6.52], "La32": [4.36, -2.31, 4.68], "O75": [-4.04, 1.29, 5.64], "O76": [2.43, -3.14, 5.87], "O56": [2.78, 2.49, 6.25], "La16": [1.47, -1.9, 7.52], "O87": [4.52, -1.01, 6.59], "O195": [1.7, 0.33, 8.13], "La10": [4.73, 1.28, 6.72], "O55": [0.38, -3.64, 8.88], "La8": [2.71, 3.12, 8.97], "O81": [-5.46, 3.81, 7.36], "O47": [3.21, -2.09, 9.27], "La35": [5.47, -2.28, 8.22], "O178": [4.43, 1.32, 9.24], "La3": [2.76, 0.01, 10.24]}}, "change of HSE06's formation energy in a cell of twice the area, eV": 0.03}], "to_add_to_HSE06's_formation_energies_eV": {"with O from amorphous SiO₂ that is in equilibrium with the element Si": -4.29}, "charges_tried_and_not_held": {"r²SCAN": {"−1": "an electron lay in the stack's own empty states, wholly or in part", "−2": "an electron lay in the stack's own empty states, wholly or in part"}}, "agreement_of_the_functionals": {"formation_energies_of_one_sign": "3 of 3"}, "run_times": ["r²SCAN relaxation in our DFT code, 19 runs (194 to 195 atoms): 94 to 1,336 s each on 16 vCPUs (AMD EPYC, AMD EPYC 9755, Intel Xeon).", "search of the defect's forms with the learned potential PET-MAD, 2 runs (194 atoms): 139 to 172 s each on 16 vCPUs (AMD EPYC, Intel Xeon).", "r²SCAN single point with a search for lower states in our DFT code, 4 runs (194 to 195 atoms): 114 to 413 s each on 16 vCPUs (AMD EPYC, Intel Xeon).", "r²SCAN rough single points on the proposed forms in our DFT code, 4 runs (194 atoms): 91 to 104 s each on 16 vCPUs (AMD EPYC, Intel Xeon).", "relaxations with a learned potential, and not DFT, 6 runs (194 atoms): 5 to 13 s each on one shared H100.", "HSE06 relaxation in our DFT code, 4 runs (194 to 195 atoms): 315 to 1,459 s each on 16 vCPUs (AMD EPYC, Intel Xeon).", "HSE06 single point with a search for lower states in our DFT code (195 atoms): 28 s on one H200.", "HSE06 single point with a search for lower states in our DFT code, 4 runs (194 atoms): 502 to 3,479 s each on 32 vCPUs (AMD EPYC).", "HSE06 single point with a search for lower states in our DFT code (194 atoms): 33 s on one H100.", "HISS single point with a search for lower states in our DFT code, 3 runs (194 atoms): 421 to 1,068 s each on 32 vCPUs (AMD EPYC, Intel Xeon).", "HISS single point with a search for lower states in our DFT code (195 atoms): 43 s on one H200.", "TASK single point with a search for lower states in our DFT code, 4 runs (194 to 195 atoms): 116 to 256 s each on 16 vCPUs (AMD EPYC, Intel Xeon).", "HSE06 relaxation in our DFT code, 4 runs (389 to 390 atoms): 36 to 111 s each on one H100."]}